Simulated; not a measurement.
{"formula": "BaSrMnS3", "space_group": "Pnma", "property": "lattice thermal conductivity", "of": {"temperature_K": 300}, "method": {"name": "the phonons' Boltzmann equation with three-phonon, four-phonon and isotope scattering but none by spins, and wave-like tunnelling between branches, on forces from r²SCAN+rVV10", "program": "The DFT code, phono3py 4.13 and FourPhonon 1.3, with our own scripts for the force constants", "known_error": "In our test of r²SCAN near 300 K on 44 crystals that are bonded in three dimensions, it lay typically 13% above single crystals' measured values and 50% above polycrystals', and one in ten was off by a factor of 2. None of those was a metal or a magnet, or held hydrogen."}, "notes": ["Ba and Sr are ordered here on sites with like surroundings, over which a real sample may mix them at random. The conductivity is the ordered model's. Scattering by disorder is left out, so the disordered alloy's may be several times lower, above all where it mixes unlike masses.", "The conductivity is a mean over directions, for the perfect lattice as it is at 0 K, whether or not that survives to this temperature.", "The force constants were fitted to the forces in 30 randomly displaced supercells, with Born charges found by perturbation theory with PBEsol+U, on the crystal as relaxed in that, with a U of 3.9 eV on Mn.", "The strongest bonds set the cubic forces' share, which says little of a loosely held atom.", "The carriers' medians are weighted by the heat that each mode carries, and that of the free path needn't be the product of the other two. These medians follow whichever modes still carry the heat, so more scattering can raise them.", "Branches are counted from the lowest at each wavevector.", "The phonons' mesh has 273 wavevectors, and a listed mode's share of the heat is that of all its equivalent wavevectors together. The modes nearest Γ also stand for the longer waves that the mesh misses, so their shares, and those of the lowest frequencies, depend on the mesh.", "Tunnelling between branches is in the conductivity, and is left out of the shares of the heat and of the medians.", "An element's sites are numbered in the order in which the structure lists them.", "The heat capacity and the diffusivity too are the vibrations' alone.", "Wavevectors q are in the reciprocal axes of the conventional cell.", "The remaining notes are on the crystal's structure and ground state.", "Without a U, the gap in r²SCAN+rVV10 of a compound with moments on an open d shell can be several times too narrow.", "r²SCAN+rVV10 can choose the wrong magnetic order, or give one to a crystal that really has none."], "values": {"conductivity_W_per_m_K": 2.5, "conductivity_by_axis_W_per_m_K": {"a": 2.5, "b": 3.2, "c": 1.9}, "isotopically_pure_conductivity_W_per_m_K": 2.5, "conductivity_in_100_nm_grains_W_per_m_K": 1.8, "conductivity_by_axis_within_one_100_nm_grain_W_per_m_K": {"a": 1.7, "b": 2.4, "c": 1.3}, "frequency_below_which_heat_is_carried_in_100_nm_grains_cm-1": {"50%": 56, "90%": 131}, "percent_of_heat_by_the_lowest_three_branches_in_100_nm_grains": 43, "lattice_thermal_diffusivity_mm2_per_s": 1.6, "isochoric_heat_capacity_MJ_per_m3_K": 1.53, "heat_carriers": {"median_free_path_nm": 32, "median_speed_km_per_s": 2.4, "median_lifetime_ps": 12, "percent_of_heat_capacity_that_carries_half_the_heat": 0.86}, "frequency_below_which_heat_is_carried_cm-1": {"50%": 43, "90%": 112}, "percent_of_heat_by_frequency_cm-1": {"0 to 20": 7, "20 to 40": 36, "40 to 60": 24, "60 to 80": 14, "80 to 100": 7, "100 to 120": 4, "120 to 140": 3, "140 to 160": 2, "over 160": 4}, "percent_of_heat_by_branch": {"1": 18, "2": 19, "3": 17, "4": 7, "5": 12, "6": 2, "7 to 72": 26}, "modes_that_carry_the_most_heat": [{"branch": 3, "at": "q = (1/7, 0, 0)", "equivalent_wavevectors": 2, "frequency_cm-1": 25, "speed_km_per_s": 4.5, "lifetime_ps": 61, "percent_of_heat": 4.3}, {"branch": 3, "at": "q = (0, 1/13, 0)", "equivalent_wavevectors": 2, "frequency_cm-1": 29, "speed_km_per_s": 4.5, "lifetime_ps": 48, "percent_of_heat": 3.9}, {"branch": 1, "at": "q = (1/7, 1/13, 0)", "equivalent_wavevectors": 4, "frequency_cm-1": 21, "speed_km_per_s": 2.5, "lifetime_ps": 82, "percent_of_heat": 3.3}, {"branch": 5, "at": "q = (1/7, 0, 1/3)", "equivalent_wavevectors": 4, "frequency_cm-1": 40, "speed_km_per_s": 4.5, "lifetime_ps": 22, "percent_of_heat": 3.2}, {"branch": 5, "at": "q = (1/7, 1/13, 1/3)", "equivalent_wavevectors": 8, "frequency_cm-1": 48, "speed_km_per_s": 4.0, "lifetime_ps": 12, "percent_of_heat": 2.4}, {"branch": 3, "at": "q = (0, 0, 1/3)", "equivalent_wavevectors": 2, "frequency_cm-1": 30, "speed_km_per_s": 4.6, "lifetime_ps": 24, "percent_of_heat": 2.3}, {"branch": 5, "at": "q = (0, 1/13, 1/3)", "equivalent_wavevectors": 4, "frequency_cm-1": 40, "speed_km_per_s": 4.2, "lifetime_ps": 17, "percent_of_heat": 2.1}, {"branch": 2, "at": "q = (0, 0, 1/3)", "equivalent_wavevectors": 2, "frequency_cm-1": 18, "speed_km_per_s": 2.7, "lifetime_ps": 58, "percent_of_heat": 2.0}], "heat_capacity_weighted_anharmonic_linewidth_percent_of_frequency": 1.6, "cubic_forces_at_classical_thermal_displacements_percent_of_harmonic": 19, "four_phonon_percent_of_heat_carrying_phonons_scattering": 5, "tunnelling_percent_of_conductivity": 6}, "structure": {"cell": {"a": 8.631, "b": 4.132, "c": 17.022}, "sites": [["Ba", "4c", 0.2377, 0.25, 0.0423], ["Sr", "4c", 0.0787, 0.25, 0.782], ["Mn", "4c", 0.1274, 0.25, 0.3647], ["S", "4c", 0.0016, 0.25, 0.6025], ["S", "4c", 0.1826, 0.25, 0.228], ["S", "4c", 0.3791, 0.25, 0.4199]], "relaxed_in": "r²SCAN+rVV10", "starting_structure": "a calculated one from the Open Quantum Materials Database"}, "ground_state": {"method": "r²SCAN+rVV10", "program": "dft", "energy_above_hull_meV_per_atom": 12, "magnetic_order": "antiferromagnetic"}, "notes_on_the_results": {"notes": ["The forces are those of the antiferromagnetic state that was calculated, at 0 K. Its spins then have less symmetry than the crystal, so the fit averages the force constants over their domains, and misses the harmonic forces by 0.2%. Heat that the spins carry is left out, and so is their scattering of phonons. That scattering would lower the lattice's part, above all where the spins are disordered. In our test at 300 K, MnF₂, MnO and MnTe, and NiO and Fe₂O₃ with a U, came out at 0.7 to 1.4 times their measured conductivities, but Cr₂O₃ at 3.4 times.", "The conductivity would be 5% higher without four-phonon scattering, and 1% lower in the relaxation-time approximation.", "Our own correction for the longest sound waves, which phono3py's mesh samples poorly, gives 14% of the conductivity.", "The grains' walls are taken to scatter every phonon. The conductivity in grains includes 0.15 W/(m K) of tunnelling, which was calculated again with the walls' scattering added to the modes' widths. The values by axis within one grain include tunnelling.", "Tunnelling isn't calculated again for the mean values without four-phonon scattering and with one isotope of each element, but is held at 0.15 W/(m K).", "By the fitted force constants, the lowest optical mode at Γ is 42 cm⁻¹, moving the atoms mostly along b, with 70% of its kinetic energy on Ba and 18% on S (12% on S3); and the lowest mode of the waves that double the cell, at q = (0, 0, 1/2), is 24 cm⁻¹, moving the atoms mostly along b, with 40% of its kinetic energy on Ba, 25% on S, 22% on Sr and 14% on Mn. Under 40 cm⁻¹ the fit can be off by tens of cm⁻¹, and can hide a weak instability. A mode can be low because its atoms are heavy, so these shares needn't show which atom is held most loosely.", "A separate calculation of its harmonic spectrum, by frozen waves, found no imaginary mode at its own wavevectors."]}, "run_times": {"this_property": ["Drawing of randomly displaced supercells: 2 s on 4 vCPUs (AMD EPYC).", "r²SCAN+rVV10 single point, 32 runs (spin-polarised): from 46 s (192 atoms, 1 k-point) to 4.3 min (144 atoms, 2×2×2 k-mesh) on 16 vCPUs (AMD EPYC), summing to 52 min.", "r²SCAN+rVV10 single point, 2 runs (240 atoms, 2×2×2 k-mesh, spin-polarised): 4.7 to 5.4 min each on 32 vCPUs (Intel Xeon).", "PBEsol+U single point, 2 runs (48 atoms, spin-polarised): 16 s (8 k-points) and 35 s (48 k-points) on 16 vCPUs (AMD EPYC).", "PBEsol+U relaxation (48 atoms, 8 k-points, spin-polarised, 5 steps): 31 s on 16 vCPUs (AMD EPYC).", "PBEsol+U single point with band energies, 2 runs (48 atoms, 48 k-points, spin-polarised): 30 s (bands at 5 k-points) and 88 s (bands at 34 k-points) on 16 vCPUs (AMD EPYC).", "PBEsol+U DFPT permittivity and Born charges with their ground state (48 atoms, 16 k-points, further k-points of its own for the field's response, spin-polarised): 4.5 min on 16 vCPUs (AMD EPYC).", "phono3py and FourPhonon, phonon Boltzmann transport with three-phonon scattering and randomly sampled four-phonon processes, after a fit of force constants to given forces (24 atoms, 273 three-phonon q-points): 4.7 min on 16 vCPUs (AMD EPYC).", "Together these used 23 vCPU-hours."]}}